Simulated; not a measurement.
{"formula": "RbK2AgO2", "space_group": "Pnnm", "property": "relaxed structure and formation energy", "method": {"name": "r²SCAN", "program": "dft", "known_error": "On oxides and halides in our tests, it missed measured formation enthalpies by 0.07 eV per atom and volumes by 1% on average. Its competing phases and elements may have used any of our builds. Put on one zero, their energies agreed within 0.13 meV per atom in nine of ten, but about one magnetic run in fifty ended in another state."}, "notes": ["The hull is built from a list of measured and predicted phases of these elements, in the same method. Most of those were relaxed by a learned potential and then loosely by DFT, which in a few left the potential's cell as it was.", "In our tests the cohesive energies of 22 transition metals missed by 0.4 eV per atom on average, and a compound carries its elements' errors in proportion.", "The formation energy is relative to bcc Rb, bcc K, fcc Ag and O₂ molecules.", "Our list of phases has no other structure of this formula, so none was compared.", "r²SCAN puts Cu's and Ag's filled d levels too high, so such a compound's gap is typically 0.8 to 1.5 eV too narrow, and can close."], "values": {"formation_energy_eV_per_atom": -1.051, "energy_above_hull_meV_per_atom": 5, "cohesive_energy_eV_per_atom": 2.88, "band_gap_eV": 2.09, "gap_is_direct": false, "least_direct_gap_eV": 2.17, "density_g_per_cm3": 3.6, "volume_Å3_per_atom": 23.31, "magnetic_order": "none", "dimensions_of_bonding": 3, "is_polar": false, "nearest_neighbours_Å": {"Ag–O": 2.02, "K–O": 2.57, "Rb–O": 2.99}, "neighbours": {"Rb": "4 O at 2.99 Å [RbO₄ square]", "K": "3 O (1 at 2.57 and 2 at 2.62 Å) [KO₃, with angles of 112 and 121°]", "Ag": "2 O at 2.02 Å (180° apart)", "O": "1 Ag at 2.02 Å, 3 K (1 at 2.57 and 2 at 2.62 Å) and 2 Rb at 2.99 Å [OAgK₃Rb₂ octahedron, angles 77 to 112°]"}, "shortest_distances_of_other_pairs_Å": {"K–Ag": 3.48, "Rb–K": 3.5, "Rb–Ag": 3.65, "K–K": 3.65}, "lowest_mixture_of_other_formulas": [{"formula": "K3AgO2", "space_group": "P2_12_12_1", "share_of_atoms": 0.667, "formation_energy_eV_per_atom": -1.073, "structure_is_from": "the Materials Project"}, {"formula": "Rb3AgO2", "space_group": "P2_12_12_1", "share_of_atoms": 0.333, "formation_energy_eV_per_atom": -1.021, "structure_is_from": "the Materials Project"}], "energy_above_that_mixture_meV_per_atom": 5}, "structure": {"cell": {"a": 5.861, "b": 11.004, "c": 4.338}, "sites": [["Rb", "2a", 0, 0, 0], ["K", "4g", 0.3908, 0.2408, 0], ["Ag", "2c", 0, 0.5, 0], ["O", "4g", 0.2448, 0.629, 0]], "relaxed_in": "r²SCAN", "before_relaxation": {"source": "a calculated one, made by putting other elements into a structure from the Materials Project or the Crystallography Open Database and relaxing it with the learned potential PET-OMat", "space_group": "Pnnm", "cell": {"a": 6.008, "b": 11.347, "c": 4.383}, "sites": [["Rb", "2a", 0, 0, 0], ["K", "4g", 0.4159, 0.2327, 0], ["Ag", "2c", 0, 0.5, 0], ["O", "4g", 0.2405, 0.6266, 0]]}}, "notes_on_the_results": {"notes": ["DFT reaches this structure both by itself and after a learned potential has taken the relaxation's first steps. No distortion of lower symmetry was looked for, except any that an order of spins or orbitals brings, so the crystal may be unstable against one.", "The relaxed crystal is itself among the listed phases, one from OQMD.", "No moments survive from a start with parallel spins.", "The band gap is indirect, from the zone-boundary point k = (0, 0.5, 0.5) to Γ. The least direct gap lies at Γ. Here k is in the reciprocal axes of the conventional cell."]}, "run_times": {"relaxation_and_ground_state": ["r²SCAN single point, 3 runs (12 atoms): from 17 s (140 k-points) to 21 s (36 k-points, spin-polarised) on 4 vCPUs (Intel Xeon), summing to 58 s.", "r²SCAN relaxation, 2 runs (12 atoms): 12 s (24 k-points, 4 steps) and 26 s (36 k-points, 7 steps) on 4 vCPUs (Intel Xeon).", "r²SCAN single point with band energies (12 atoms, 32 k-points, bands at 67 k-points): 13 s on 16 vCPUs (Intel Xeon).", "r²SCAN single point with band energies (12 atoms, 32 k-points, bands at 26 k-points): 18 s on 4 vCPUs (Intel Xeon).", "Together these used 11 vCPU-minutes."]}}